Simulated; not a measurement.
{"formula": "AgCo(SO4)2", "space_group": "C2/m", "property": "phonon spectrum", "method": {"name": "harmonic phonons by finite displacements in r²SCAN+U", "program": "Our DFT code for the forces and phonopy 4.13 for the interpolation, with our own scripts for the force constants and sums", "known_error": "In our tests of r²SCAN, 11 of 136 crystals with a measured structure had an imaginary mode, and in 7 crystals whose lowest mode was at 20i to 73i cm⁻¹, VASP's lay within 9 cm⁻¹ of it."}, "notes": ["The force constants are from frozen waves at 6 distinct wavevectors, on a superlattice that is at least 9 Å across. The softest waves were calculated again with more k-points.", "The electrons are smeared by 0.15 eV, which weakens any anomaly that comes from the Fermi surface.", "The zone's boundary is listed only where a wave doubles the cell.", "r²SCAN can invent an imaginary mode in a magnetic metal: in our test it gave a stable ferromagnet (hcp Co) a large one, in two programs.", "The k-points can move a metal's low modes far: in our tests a denser mesh raised one by half in one metal, and made a large imaginary one real in another.", "The dispersion's lines are in the reciprocal axes of the conventional cell, and run from Γ up to the wave that doubles the primitive cell. A point with * is interpolated, which is least sure for the lowest branches, and can make a real mode imaginary. On a superlattice under 10 Å across, a low mode with * can be off by half or more, as one was in our test of HfVGe.", "A negative frequency is an imaginary one.", "Wavevectors q are in the reciprocal axes of the conventional cell.", "The remaining notes are on the crystal's structure and ground state.", "r²SCAN+U can choose the wrong magnetic order, or give one to a crystal that really has none."], "caution": "Some of these results are doubtful; see the notes after them.", "values": {"has_imaginary_modes": true, "most_imaginary_frequency_cm-1": -57, "most_imaginary_at": "q = (1, 0, 0)", "highest_frequency_cm-1": 1208, "optical_frequencies_at_gamma_cm-1": [48, 76, 94, 123, 141, 165, 175, 180, 189, 207, 216, 218, 275, 283, 329, 435, 440, 458, 465, 554, 555, 577, 580, 649, 652, 949, 985, 985, 1006, 1031, 1048, 1170, 1170], "frequencies_at_zone_boundary_cm-1": {"q = (1, 0, 0)": [-57, 60, 60, 85, 121, 123, 132, 150, 155, 177, 179, 212, 214, 233, 251, 253, 267, 305, 422, 437, 468, 476, 543, 559, 581, 587, 652, 658, 950, 980, 988, 1015, 1025, 1044, 1167, 1203], "q = (0, 0, 1/2)": [-43, 55, 74, 76, 92, 94, 108, 121, 127, 173, 175, 206, 216, 219, 235, 252, 314, 319, 444, 445, 448, 457, 553, 555, 573, 584, 652, 653, 969, 984, 984, 985, 1039, 1046, 1164, 1178], "q = (1, 0, 1/2)": [40, 57, 91, 105, 109, 121, 134, 156, 157, 164, 179, 203, 218, 230, 231, 247, 290, 291, 442, 449, 457, 458, 547, 557, 577, 589, 653, 658, 975, 983, 985, 988, 1020, 1051, 1162, 1208], "q = (1/2, 1/2, 0)": [61, 70, 88, 96, 124, 144, 146, 151, 175, 180, 197, 202, 207, 216, 238, 250, 281, 313, 437, 453, 459, 463, 557, 561, 570, 587, 640, 662, 966, 976, 1023, 1031, 1038, 1042, 1171, 1181], "q = (1/2, 1/2, 1/2)": [67, 80, 90, 107, 108, 142, 146, 163, 167, 191, 196, 207, 216, 224, 233, 247, 286, 290, 438, 451, 458, 464, 558, 560, 573, 582, 652, 653, 971, 971, 1025, 1030, 1031, 1039, 1175, 1180]}, "dispersion_cm-1": {"(ζ, 0, 0)": {"ζ = 0": [0, 0, 0, 48, 75, 94, 123, 141, 165, 175, 180, 189, 207, 216, 218, 275, 283, 329, 435, 440, 458, 465, 554, 555, 577, 580, 649, 652, 949, 985, 985, 1006, 1031, 1048, 1170, 1170], "ζ = 1/2*": [9, 40, 51, 76, 95, 107, 127, 146, 160, 160, 187, 201, 207, 210, 244, 266, 295, 305, 428, 449, 454, 468, 550, 556, 575, 588, 646, 660, 952, 984, 985, 1008, 1028, 1047, 1168, 1187], "ζ = 1": [-57, 60, 60, 85, 121, 123, 132, 150, 155, 177, 179, 212, 214, 233, 251, 253, 267, 305, 422, 437, 468, 476, 543, 559, 581, 587, 652, 658, 950, 980, 988, 1015, 1025, 1044, 1167, 1203]}, "(0, ζ, 0)": {"ζ = 0": [0, 0, 0, 48, 75, 94, 123, 141, 165, 175, 180, 189, 207, 216, 218, 275, 283, 329, 435, 440, 458, 465, 554, 555, 577, 580, 649, 652, 949, 985, 985, 1006, 1031, 1048, 1170, 1170], "ζ = 1/2*": [21, 70, 72, 93, 132, 133, 150, 158, 166, 190, 197, 203, 209, 229, 241, 277, 278, 279, 436, 455, 459, 463, 554, 560, 575, 586, 648, 654, 968, 974, 1028, 1031, 1032, 1043, 1171, 1180], "ζ = 1": [-57, 60, 60, 85, 121, 123, 132, 150, 155, 177, 179, 212, 214, 233, 251, 253, 267, 305, 422, 437, 468, 476, 543, 559, 581, 587, 652, 658, 950, 980, 988, 1015, 1025, 1044, 1167, 1203]}, "(0, 0, ζ)": {"ζ = 0": [0, 0, 0, 48, 75, 94, 123, 141, 165, 175, 180, 189, 207, 216, 218, 275, 283, 329, 435, 440, 458, 465, 554, 555, 577, 580, 649, 652, 949, 985, 985, 1006, 1031, 1048, 1170, 1170], "ζ = 1/4*": [-41, 38, 54, 54, 94, 100, 107, 130, 148, 169, 187, 200, 207, 208, 241, 254, 301, 326, 437, 443, 454, 462, 553, 555, 574, 583, 651, 653, 956, 984, 985, 998, 1034, 1048, 1166, 1176], "ζ = 3/8*": [-44, 55, 56, 77, 92, 94, 114, 118, 134, 172, 179, 205, 213, 213, 242, 249, 309, 322, 440, 446, 449, 459, 553, 555, 574, 584, 652, 653, 964, 984, 985, 989, 1037, 1046, 1165, 1177], "ζ = 1/2": [-43, 55, 74, 76, 92, 94, 108, 121, 127, 173, 175, 206, 216, 219, 235, 252, 314, 319, 444, 445, 448, 457, 553, 555, 573, 584, 652, 653, 969, 984, 984, 985, 1039, 1046, 1164, 1178]}}, "density_of_states": {"bin_width_cm-1": 100, "percent_of_modes": [10, 21, 17, 2, 11, 11, 6, 0, 0, 7, 10, 5, 0], "percent_imaginary": 0.4}, "mean_frequency_cm-1": null, "zero_point_energy_meV_per_atom": null, "vibrational_entropy_J_per_K_mol_atoms": null, "isochoric_heat_capacity_J_per_K_mol_atoms": null}, "structure": {"cell": {"a": 8.078, "b": 5.28, "c": 6.908, "beta": 93.73}, "sites": [["Ag", "2a", 0, 0, 0], ["Co", "2c", 0, 0, 0.5], ["S", "4i", 0.3493, 0, 0.2681], ["O", "4i", 0.2409, 0, 0.428], ["O", "4i", 0.2592, 0, 0.0747], ["O", "8j", 0.0423, 0.2704, 0.7205]], "relaxed_in": "r²SCAN+U (U = 2.3 eV on Co)", "starting_structure": "a calculated one, made by putting other elements into a structure from the Materials Project or the Crystallography Open Database and relaxing it with the learned potential PET-OMat"}, "ground_state": {"method": "r²SCAN+U", "program": "our DFT code", "energy_above_hull_meV_per_atom": 5, "magnetic_order": "antiferromagnetic", "kind_of_order_is_decided_in_this_method": false}, "notes_on_the_results": {"notes": ["There are imaginary modes at 2 of the 6 wavevectors that were calculated. The lowest calculated mode is 57i cm⁻¹ at the zone-boundary point q = (1, 0, 0). It has 96% of its kinetic energy on O. O moves furthest. So the crystal, as calculated, would distort at 0 K, unless zero-point motion prevents it. Heat can make such a structure stable, which harmonic phonons can't show.", "The sums over the modes don't count as values, since they need every mode to be real. With every imaginary mode, which is 0.4% of all, taken as a real one of the same size, the sums over the zone give a mean frequency of 467 cm⁻¹, a zero-point energy of 86.9 meV per atom, and at 298 K an entropy of 19.2 and a heat capacity of 16.7 J/(K·mol of atoms). The lowest gap in the spectrum runs from 329 to 422 cm⁻¹.", "It's calculated as a metal, without LO–TO splitting, so if the real crystal has a gap, the top of each band of modes may be too low.", "The forces are those of its calculated antiferromagnetic order at 0 K.", "The remaining notes are on the crystal's structure and ground state.", "The magnetic order is undecided, since the lowest states are too close to rank with confidence.", "The crystal comes out as a metal with its U, which suits insulators: a U favours moments, and an order of charges or orbitals that would open a gap can be missed."]}, "run_times": {"this_property": ["Our DFT code, r²SCAN+U single point, 136 runs (spin-polarised): from 45 s (24 atoms, 240 k-points) to 15 min (48 atoms, 288 k-points) on 16 vCPUs (AMD EPYC), summing to 13 h.", "Our DFT code, r²SCAN+U single point (48 atoms, 288 k-points, spin-polarised): 7.1 min on 32 vCPUs (AMD EPYC).", "phonopy, phonon spectrum and thermal properties from given force constants (12 atoms): 2 s on 4 vCPUs (AMD EPYC).", "phonopy, phonon density of states from given force constants (12 atoms): 1 s on 4 vCPUs (AMD EPYC).", "phonopy, phonon dispersion from given force constants (12 atoms): 1 s on 4 vCPUs (AMD EPYC).", "Together these used 209 vCPU-hours."]}}